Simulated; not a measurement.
{"formula": "CsPuH2Br8", "space_group": "P-1", "property": "electric field gradients and quadrupole couplings", "method": {"name": "r²SCAN+rVV10", "program": "dft", "known_error": "In our tests on 74 crystals, none a known magnet or with a U, 83 quadrupole couplings lay typically 10% from the measured ones, but small ones can be far off, and in four salts with nearly degenerate d orbitals Fe's Mössbauer splittings were mostly 1.6 to 3 times too large."}, "notes": ["The gradients are for atoms at rest. Vzz is the tensor's principal value of largest size. A coupling is the size of eQVzz/h, for the isotope's tabulated quadrupole moment Q (Stone, IAEA, INDC(NDS)-0833, 2021). A site's number counts its element's sites in the structure's order.", "Spin–orbit coupling is left out, which can move the gradients at and beside Pu. In our tests it moved some heavy elements' by next to nothing, and Bi's in Bi₂Se₃ by over half.", "The gradients are those of the magnetic state, whose order, uneven filling of the orbitals or slight distortion can give a site a gradient or an asymmetry that the structure's symmetry forbids. Where it makes a site's atoms differ, the largest is given. An NQR line leaves out the hyperfine field of that order, which would split it.", "Our tests had no ²H.", "The remaining notes are on the crystal's structure and ground state.", "A partly filled 5f shell has several states in r²SCAN, and a calculation can end in one that is up to 0.1 eV per atom above the lowest, with another gap and another ranking of the magnetic orders.", "r²SCAN puts the filled 5f levels of plutonium too high and the empty ones too low, so the real gap may be much wider than r²SCAN's, as it was by 1.5 to 2 eV in our tests of three dioxides.", "r²SCAN+rVV10 can choose the wrong magnetic order, or give one to a crystal that really has none."], "caution": "Some of these results are doubtful; see the notes after them.", "structure": {"cell": {"a": 6.786, "b": 6.678, "c": 9.397, "alpha": 91.41, "beta": 61.28, "gamma": 81.5}, "sites": [["Cs", "1a", 0, 0, 0], ["Pu", "1b", 0, 0, 0.5], ["H", "2i", 0.4518, 0.3914, 0.7232], ["Br", "2i", 0.3219, 0.7774, 0.5508], ["Br", "2i", 0.0032, 0.3211, 0.672], ["Br", "2i", 0.324, 0.1113, 0.2252], ["Br", "2i", 0.3229, 0.4517, 0.897]], "relaxed_in": "r²SCAN+rVV10", "starting_structure": "a calculated one from the Alexandria database"}, "values": {"sites": {"Cs": {"Vzz_1e21_V_per_m2": 1.39, "asymmetry": 0.92, "isotope": "133Cs", "quadrupole_coupling_size_MHz": 0.115, "highest_NQR_line_MHz": 0.022}, "Pu": {"Vzz_1e21_V_per_m2": null}, "H": {"Vzz_1e21_V_per_m2": 1.74, "asymmetry": 0.01, "isotope": "2H", "quadrupole_coupling_size_MHz": 0.12, "highest_NQR_line_MHz": 0.091}, "Br1": {"Vzz_1e21_V_per_m2": 16.8, "asymmetry": 0.58, "Vzz_axis": "at 81° to the line to its nearest atom, an H", "isotope": "79Br", "quadrupole_coupling_size_MHz": 125, "highest_NQR_line_MHz": 66.2}, "Br2": {"Vzz_1e21_V_per_m2": 19.0, "asymmetry": 0.11, "Vzz_axis": "towards a neighbouring Pu", "isotope": "79Br", "quadrupole_coupling_size_MHz": 142, "highest_NQR_line_MHz": 71.0}, "Br3": {"Vzz_1e21_V_per_m2": 18.5, "asymmetry": 0.16, "Vzz_axis": "towards a neighbouring Pu", "isotope": "79Br", "quadrupole_coupling_size_MHz": 138, "highest_NQR_line_MHz": 69.5}, "Br4": {"Vzz_1e21_V_per_m2": 62.4, "asymmetry": 0.08, "Vzz_axis": "towards a neighbouring H", "isotope": "79Br", "quadrupole_coupling_size_MHz": 466, "highest_NQR_line_MHz": 233}}}, "ground_state": {"method": "r²SCAN+rVV10", "program": "dft", "energy_above_hull_meV_per_atom": 42, "magnetic_order": "antiferromagnetic"}, "notes_on_the_results": {"notes": ["In 10²¹ V/m², Vzz comes out as +1.86 (asymmetry 0.78) at Pu. That isn't given as a value, since the f shell may be partly filled, and this calculation can't be relied on for which of its orbitals are filled.", "By Löwdin's projections, Br2's p orbital along the axis of Vzz holds 1.61 electrons, and the two across it 1.79 each on average; Br3's p orbital along the axis of Vzz holds 1.61 electrons, and the two across it 1.79 each on average; Br4's p orbital along the axis of Vzz holds 1.32 electrons, and the two across it 1.94 each on average. These counts move charge from anions to cations, so they compare only between sites with like neighbours, and to about 0.03 electron. In our tests such counts followed large changes of a gradient, but not always those of about 10%.", "Where the asymmetry is near 1, Vzz's sign and axis say little.", "The remaining notes are on the crystal's structure and ground state.", "The crystal's relaxation moved far from the starting structure.", "The crystal's strongest bonds, judged by their lengths, formed layers before its relaxation, and now form a three-dimensional network.", "The ground state's moments on plutonium are the spins alone, without the orbital moments that spin–orbit coupling brings. The real moments on plutonium, and their order, may be quite different, or they may vanish."]}, "run_times": {"this_property": ["r²SCAN+rVV10 single point with electric field gradients (24 atoms, 60 k-points, spin-polarised): 3.6 min on 16 vCPUs (Intel Xeon).", "r²SCAN+rVV10 single point (24 atoms, 60 k-points, spin-polarised): 2.6 min on 16 vCPUs (AMD EPYC).", "Together these used 99 vCPU-minutes."]}}